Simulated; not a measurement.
{"formula": "MgBeSi2P4", "space_group": "I-4", "property": "point defect", "of": {"defect": "C on P's site"}, "method": {"name": "HSE06 supercell at one k-point, with the atoms held where r²SCAN left them after a search in PBEsol, and corrected for its size", "program": "VASP 6.6.1, with our DFT code for the band gap and the permittivities, and pydefect 0.10.1 for the correction", "known_error": "Only two deep acceptors' levels were checked, which were 0.06 and 0.13 eV deeper than measured; it binds localised holes less deeply than our study in r²SCAN, by up to 2 eV in the widest gaps."}, "notes": ["Charges from +1 to −1 were calculated, in a supercell of 48 atoms whose images lie 10.0 Å apart. There, at one mean-value k-point, away from Γ, VASP relaxed nine defect structures with PBEsol, and then, with r²SCAN, the best at each charge that the defect held. A relaxation stops, often at its first step in the second functional, once it is predicted to gain under 4 meV more in the first or 8 meV in the second, and that gain is counted. One that runs out of steps may have up to 50 meV left. The size correction (after Kumagai and Oba) uses a static permittivity of 10.1 to 10.4 by axis.", "Only the nearest neighbours are listed, so longer bonds may be left out.", "The remaining notes are on the crystal's structure and ground state.", "The gap in r²SCAN is typically 20 to 30% too narrow, by our tests."], "caution": "Some of these results are doubtful; see the notes after them.", "values": {"host_band_gap_eV": 1.98, "stable_charges": [1, 0, -1], "further_charges_may_be_stable": true, "transition_levels": [{"charges": "+1/0", "above_valence_band_eV": 0.09, "below_conduction_band_eV": 1.89}, {"charges": "0/-1", "above_valence_band_eV": 0.25, "below_conduction_band_eV": 1.72}]}, "structure": {"cell": {"a": 5.368, "c": 10.417}, "sites": [["Mg", "2a", 0, 0, 0], ["Be", "2c", 0, 0.5, 0.25], ["Si", "2b", 0, 0, 0.5], ["Si", "2d", 0, 0.5, 0.75], ["P", "8g", 0.2288, 0.2354, 0.3657]], "relaxed_in": "r²SCAN", "starting_structure": "a calculated one from the Open Quantum Materials Database"}, "ground_state": {"method": "r²SCAN", "program": "our DFT code", "energy_above_hull_meV_per_atom": 54, "magnetic_order": "none"}, "notes_on_the_results": {"notes": ["VASP then ran HSE06 on three of the defect's structures and on the perfect cell, with the atoms held. Those are the states that were stable in r²SCAN or might become so, and the hybrid hasn't tested any other charge. The valence-band top is the perfect cell's highest level, moved by r²SCAN's step from its k-point to the true top, and the gap of 2.0 eV is HSE06's by our DFT code.", "As the Fermi level rises through the gap, the defect's charge goes from +1 to 0, then −1. (+1/0) lies 0.09 eV above the valence-band top and 1.89 eV below the conduction-band bottom. (0/−1) lies 0.25 eV above the valence-band top and 1.72 eV below the conduction-band bottom.", "Counting from the valence-band top, the study from r²SCAN's energies, in the same gap, has (0/−1) at 0.26 eV. That study's energy at a charge of 0 isn't plain r²SCAN's, whose self-interaction tends to spread a carrier. The trapped hole's energy is taken from its orbital, as calculated in the same structure without that carrier.", "At a charge of −1, it has 2 Si at 1.86 Å, 1 Be at 1.87 Å and 1 Mg at 2.18 Å, where P had 1 Be at 2.23 Å, 2 Si at 2.26 Å and 1 Mg at 2.47 Å. At a charge of 0, with one unpaired electron and 50% of the atoms' spin on one C, it has 2 Si at 1.90 to 1.94 Å, 1 Be at 1.97 Å and 1 Mg at 2.35 Å, where P had 1 Be at 2.23 Å, 2 Si at 2.26 Å and 1 Mg at 2.47 Å, and lies 0.3 Å off the site. At a charge of +1, it has 2 Si at 1.97 to 2.01 Å, 1 P at 2.02 Å and 1 Be at 2.04 Å, where P had 1 Be at 2.23 Å, 2 Si at 2.26 Å and 1 Mg at 2.47 Å (of which 1 Mg is now 2.71 Å away), and lies 0.7 Å off the site, and one P atom has moved 0.9 Å towards the defect's site.", "No starting structure put a second hole into the first one's distortion, so a state with two may lie lower than any here, which would deepen its level or add one.", "The charge 0 is stable by only 0.08 eV, which is within this method's error, so it may not be stable at all. The level (+1/0) lies so near the valence-band top that the charge +1 may not be stable."]}, "run_times": {"this_property": ["Our DFT code, r²SCAN single point (8 atoms, 75 k-points): 4 s on 4 vCPUs (Intel Xeon 6975P-C).", "Our DFT code, HSE06 single point with band energies (8 atoms, 75 k-points, bands at 4 k-points): 44 s on 16 vCPUs (Intel Xeon).", "Our DFT code, r²SCAN single point with band energies (8 atoms, 128 k-points, bands at 4 k-points): 4 s on 4 vCPUs (AMD EPYC 9R45).", "Our DFT code, r²SCAN DFPT Γ-point phonons, permittivity and Born charges with their ground state (8 atoms, 5×5×5 k-mesh, further k-points of its own for the field's response): 52 s on 4 vCPUs (Intel Xeon 6975P-C).", "pydefect, finite-size charge corrections, 13 runs: 2 to 4 s each on 4 vCPUs, summing to 32 s.", "Its runs, timed or not, include those on the perfect crystal, and the semilocal search for the defect's structures."]}}